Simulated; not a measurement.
{"formula": "HgZnS2", "space_group": "P-4m2", "property": "point defect", "of": {"defect": "La on Hg's site"}, "method": {"name": "r²SCAN supercell at one k-point, searched from several starting structures in PBEsol, corrected for its size, and set against HSE06's band edges", "program": "VASP 6.6.1, with our DFT code for the band edges and the permittivity, and pydefect 0.10.1 for the correction"}, "notes": ["Charges from +1 to −1 were calculated, in a supercell of 48 atoms whose images lie 10.6 Å apart. There, at one mean-value k-point, away from Γ, VASP relaxed ten defect structures with PBEsol, and then, with r²SCAN, the best at each charge that the defect held. A relaxation stops, often at its first step in the second functional, once it is predicted to gain under 4 meV more in the first or 8 meV in the second, and that gain is counted. One that runs out of steps may have up to 50 meV left. The size correction (after Kumagai and Oba) uses a static permittivity of 11.9 to 17.4 by axis.", "Only the nearest neighbours are listed, so longer bonds may be left out."], "caution": "Some of these results are doubtful; see the notes after them.", "structure": {"cell": {"a": 3.963, "c": 5.744}, "sites": [["Hg", "1a", 0, 0, 0], ["Zn", "1c", 0.5, 0.5, 0.5], ["S", "2g", 0, 0.5, 0.28]], "relaxed_in": "r²SCAN", "starting_structure": "a calculated one from the Open Quantum Materials Database"}, "values": {"host_band_gap_eV": 1.54, "stable_charges": [1, 0], "transition_levels": [{"charges": "+1/0", "above_valence_band_eV": 1.53, "below_conduction_band_eV": 0.01, "kind": "shallow donor"}], "formation_energy_with_fermi_level_at_valence_band_top_eV": {"+1": 0.39, "0": 1.92}, "formation_energy_with_fermi_level_in_mid_gap_eV": 1.16, "growth_for_these_energies": {"favours_the_defect": "most", "chemical_potentials_from_elements_at_0_K_eV": {"La": -5.57, "Hg": 0.0}, "in_equilibrium_with": ["the phases into which the crystal would decompose, in its place", "elemental Hg", "solid HgS from the Materials Project", "solid La₂S₃ from the Materials Project"]}}, "ground_state": {"method": "r²SCAN", "program": "our DFT code", "energy_above_hull_meV_per_atom": 34, "magnetic_order": "none"}, "notes_on_the_results": {"notes": ["Aligned by the mean electrostatic potential, HSE06's valence-band top lies 0.38 eV below r²SCAN's, and its conduction-band bottom 0.24 eV above r²SCAN's, whose gap is 0.91 eV with the supercell's settings. These values leave out spin–orbit coupling, which narrows the ground state's gap by 0.02 eV. Unless it is said below, a deep level stays put while those edges move, so its depth changes by that edge's shift.", "The level (+1/0) is shallow: no deeper state of its electron was found by a search that began in PBEsol, and a hydrogen-like model with a calculated band mass of 0.13 free-electron masses binds it by under 0.01 eV.", "At a charge of +1, it has 4 S at 2.73 Å, where Hg had 4 S at 2.55 Å.", "These energies put the crystal 34 meV per atom above its competing phases of other formulas, so it is taken as level with them, which narrows the chemical potentials' range or fixes them.", "Where La has a partly filled d or f shell, its levels are less sure, since r²SCAN misplaces such a shell. At a charge of −1 the extra electrons spread widely from each of the search's usual starting structures that settled in PBEsol, whose conduction band lies too low. So three distorted starting structures were relaxed again at a k-point where that band lies 0.62 eV higher. The lowest structure that kept those electrons localised was relaxed in r²SCAN at the usual k-point, and kept them there too.", "With the Fermi level at the valence-band top, the formation energy is 4.64 eV at a charge of −1. By these runs that charge is never stable, and in a larger cell the defect may not keep it.", "The remaining notes are on the crystal's structure and ground state.", "Learned potentials relaxed some other structures of this formula and put them higher, and DFT didn't calculate them, so one may still be lower.", "Without spin–orbit coupling, a narrow gap in r²SCAN of a compound of Sb, Te, Hg or Tl can be too wide as well as too narrow."], "on_the_method": {"known_error": "Twenty donors' levels were 0.15 eV from measured ones on average, but the seven deeper than 0.1 eV were 0.4 off and the worst 1.4; formation energies were 0.5 eV off for Schottky and Frenkel pairs, nearly all in halides, and a like calculation of neutral oxygen vacancies was 0.8 eV off."}}, "run_times": {"this_property": ["Our DFT code, r²SCAN single point (4 atoms, 96 k-points): 6 s on 4 vCPUs (AMD EPYC).", "Our DFT code, HSE06 single point with band energies (4 atoms, 245 k-points, bands at 2 k-points): 23 s on 16 vCPUs (AMD EPYC).", "Our DFT code, r²SCAN single point with band energies (4 atoms, 216 k-points, bands at 4 k-points): 6 s on 4 vCPUs (AMD EPYC).", "Our DFT code, r²SCAN DFPT Γ-point phonons, permittivity and Born charges with their ground state (4 atoms, 256 k-points, 864-point k-mesh for the density and further k-points of its own for the field's response): 69 s on 4 vCPUs (AMD EPYC).", "pydefect, finite-size charge corrections, 11 runs: 2 to 3 s each on 4 vCPUs (AMD EPYC), summing to 25 s.", "Its runs, timed or not, include those on the perfect crystal, and any on an element, but not those behind its hull of competing phases."]}}